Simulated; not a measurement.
{"formula": "Na2In2SiS6", "space_group": "Cc", "property": "relaxed structure and ground state", "method": {"name": "optB86b-vdW", "program": "VASP 6.6.1", "in_general": "The crystal is relaxed with density functional theory in VASP, a plane-wave PAW code, using optB86b-vdW, a nonlocal van der Waals functional, with spin. DFT starts from a learned potential's guess (PET-MAD or PET-OMat) where that lies near the starting structure, and from the starting structure too where the guess goes far. A few collinear magnetic orders are tried wherever a moment survives, and the relaxation keeps the starting symmetry unless such an order lowers it. All this is at 0 K, for perfectly ordered crystals, without zero-point energy, spin–orbit coupling or a Hubbard U. VASP gives the energies, forces and stresses, and our own optimiser moves the atoms and the cell, with the stress corrected for the finite cutoff."}, "caution": "Some of these results are doubtful; see the notes after them.", "values": {"volume_Å3_per_atom": 24.76, "density_g_per_cm3": 3.02, "formation_energy_eV_per_atom": -0.884, "band_gap_eV": 2.24, "least_direct_gap_eV": 2.24, "magnetic_order": "none"}, "structure": {"cell": {"a": 12.051, "b": 7.782, "c": 12.251, "beta": 108.53}, "sites": [["Na", "4a", 0, 0.0736, 0], ["Na", "4a", 0.2166, 0.3011, 0.6752], ["In", "4a", 0.0377, 0.4137, 0.3141], ["In", "4a", 0.3515, 0.0574, 0.0106], ["Si", "4a", 0.2924, 0.2228, 0.2559], ["S", "4a", 0.0187, 0.277, 0.488], ["S", "4a", 0.2155, 0.0046, 0.3103], ["S", "4a", 0.2175, 0.2514, 0.0736], ["S", "4a", 0.2527, 0.4474, 0.3403], ["S", "4a", 0.4142, 0.2061, 0.6283], ["S", "4a", 0.4794, 0.2262, 0.3021]], "relaxed_in": "optB86b-vdW", "starting_structure": "a measured one from the Crystallography Open Database", "before_relaxation": {"space_group": "Cc", "cell": {"a": 11.983, "b": 7.786, "c": 12.126, "beta": 108.15}, "sites": [["Na", "4a", 0, 0.0696, 0], ["Na", "4a", 0.2175, 0.3169, 0.661], ["In", "4a", 0.0348, 0.4168, 0.3085], ["In", "4a", 0.3516, 0.0585, 0.0054], ["Si", "4a", 0.2909, 0.22, 0.2539], ["S", "4a", 0.0159, 0.2791, 0.4813], ["S", "4a", 0.216, 0.0031, 0.3085], ["S", "4a", 0.2194, 0.2454, 0.0715], ["S", "4a", 0.2478, 0.4441, 0.3333], ["S", "4a", 0.4147, 0.1982, 0.623], ["S", "4a", 0.4765, 0.2237, 0.3024]]}}, "measured": ["Measured at an unlisted temperature: a = 11.983 Å, b = 7.786 Å, c = 12.126 Å and β = 108.15° (Yohannan and Vidyasagar, Journal of Solid State Chemistry, 2016; COD 1561502). The relaxed volume is 1.3% larger. In the measured cell, the relaxed fractional coordinates put every atom within 0.18 Å of its measured place."], "notes_on_the_results": {"notes": ["Relaxed Na₂In₂SiS₆: space group Cc, 22 atoms in the primitive cell, 24.76 Å³ per atom, 3.02 g/cm³", "Neighbours: Na1 has 5 S at 2.74 to 3.00 Å [distorted NaS₅ trigonal bipyramid]. Na2 has 4 S at 2.72 to 2.90 Å [NaS₄, with angles of 93 to 124°]. In1 and In2 have 4 S at 2.46 to 2.53 Å [InS₄ tetrahedron, angles 98 to 117°]. Si has 4 S (3 at 2.14 and 1 at 2.16 Å) [SiS₄ tetrahedron, angles 104 to 117°]. S1 and S5 have 2 In at 2.46 to 2.48 Å and 2 Na at 2.72 to 2.75 Å. S2, S3 and S6 have 1 Si at 2.14 Å, 1 In at 2.50 to 2.53 Å (Si–S–In 99 to 105°) and 1 Na at 2.83 to 2.90 Å. S4 has 1 Si at 2.16 Å, 1 In at 2.52 Å and 2 Na at 2.75 and 3.00 Å. The shortest In–Si distance is 3.54 Å, Na–Si 3.60 Å, In–In 3.78 Å and Na–In 3.85 Å.", "DFT ends in this structure from a learned potential's guess. From the starting structure it ends in a similar one, which isn't clearly lower.", "Formation energy: −0.884 eV per atom, from bcc Na (space group Im-3m), tetragonal In (space group I4/mmm), Si (space group Fd-3m) and orthorhombic S₈ (space group Fddd).", "Magnetism: no moments survive from a start with parallel spins.", "Band gap (optB86b-vdW): 2.24 eV, direct, at Γ."]}, "run_times": {"this_calculation": ["The learned potential PET-MAD, first guess at the structure, which DFT may not use (22 atoms): 13 s on 4 vCPUs (AMD EPYC).", "VASP, optB86b-vdW single point, 4 runs (22 atoms): from 1.8 min to 2.6 min (both of those: 48 k-points) on 32 vCPUs, summing to 8.2 min.", "The learned potential PET-OMat, finite-difference Hessian to precondition DFT's relaxation, 3 runs (22 atoms): 13 to 16 s each on 4 vCPUs (AMD EPYC), summing to 43 s.", "VASP, optB86b-vdW relaxation, 3 runs (22 atoms): from 3.2 min (15 k-points, 3 steps) to 4.1 min (15 k-points, 4 steps) on 32 vCPUs, summing to 11 min.", "VASP, optB86b-vdW single point with band energies (22 atoms, 24 k-points, bands at 59 k-points): 7.7 min on 32 vCPUs (AMD EPYC).", "Together these used 14 vCPU-hours."]}}